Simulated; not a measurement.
{"formula": "RhAsTe", "space_group": "P2_13", "property": "Seebeck coefficient against doping and temperature", "of": {"carriers": "electrons"}, "method": {"name": "Boltzmann equation at a constant relaxation time, on HSE06's bands with spin–orbit coupling, as our own script fitted them to its levels and r²SCAN's", "program": "The DFT code and BoltzTraP2 26.3.1", "known_error": "In our tests on 16 doped crystals with gaps under 1 eV in r²SCAN, it missed 66 measured coefficients by 20 μV/K in the median, and nine in ten by under 70."}, "notes": ["BoltzTraP2 interpolated the bands from 264 k-points that symmetry leaves distinct, and misses further points near the edges by about 3 meV.", "Each mass is that of one parabolic band with as many electrons and the same conductivity or Seebeck coefficient. Those are of the electrons alone, and count the undoped crystal's own among them.", "While one sign of carrier conducts, the coefficient depends on how the relaxation time changes with energy, and not on its length. The second set of values has scattering in proportion to the density of states, which in doped crystals missed measurements by more, nearly always falling short, and sometimes had the wrong sign.", "Doping only moves the Fermi level in the static crystal's bands, which is crude at 10²¹ per cm³. Phonon drag and polarons are left out, and whether the crystal can be so doped or so heated isn't calculated."], "caution": "Some of these results are doubtful; see the notes after them.", "values": {"net_doping_per_cm3": [1e+18, 1e+19, 1e+20, 1e+21], "seebeck_coefficient_microvolt_per_K": {"300 K": [-649, -451, -256, -94], "600 K": [-735, -539, -342, -153], "900 K": [-65, -560, -386, -192]}, "seebeck_coefficient_with_scattering_by_density_of_states_microvolt_per_K": {"300 K": [-619, -421, -225, -70], "600 K": [-688, -497, -300, -119], "900 K": [248, -481, -342, -152]}, "conductivity_over_relaxation_time_1e18_per_ohm_m_s": {"300 K": [0.019, 0.19, 1.9, 27], "600 K": [0.023, 0.23, 2.4, 28], "900 K": [0.068, 0.27, 2.7, 29]}, "undoped_seebeck_coefficient_microvolt_per_K": {"600 K": 542, "900 K": 317}, "undoped_seebeck_coefficient_with_scattering_by_density_of_states_microvolt_per_K": {"600 K": 742, "900 K": 463}, "undoped_conductivity_over_relaxation_time_1e18_per_ohm_m_s": {"600 K": 0.0019, "900 K": 0.077}, "undoped_carriers_of_each_sign_per_cm3": {"600 K": 1.7e+16, "900 K": 7.6e+17}, "fermi_level_above_the_conduction_band_bottom_eV": {"300 K": [-0.13, -0.07, 0.0, 0.12], "600 K": [-0.31, -0.19, -0.06, 0.11], "900 K": [-0.48, -0.32, -0.14, 0.08]}, "conductivity_mass_in_electron_masses": {"300 K": [1.5, 1.5, 1.5, 1.1], "600 K": [1.2, 1.2, 1.2, 1.0], "900 K": [1.1, 1.1, 1.1, 0.98]}, "seebeck_mass_in_electron_masses": {"300 K": [3.3, 3.3, 3.3, 3.3], "600 K": [3.3, 3.3, 3.3, 3.1], "900 K": [3.1, 3.1, 3.1, 3.0]}, "highest_power_factor_over_relaxation_time_1e10_W_per_m_K2_s": {"300 K": 23, "600 K": 66, "900 K": 110}, "doping_at_that_power_factor_per_cm3": {"300 K": 1e+21, "600 K": 1e+21, "900 K": 1e+21}, "seebeck_coefficient_at_that_power_factor_microvolt_per_K": {"300 K": -94, "600 K": -153, "900 K": -192}, "with_a_coefficient_of_at_least_100_microvolt_per_K": {"highest_power_factor_over_relaxation_time_1e10_W_per_m_K2_s": {"300 K": 23}, "doping_at_that_power_factor_per_cm3": {"300 K": 9e+20}, "seebeck_coefficient_at_that_power_factor_microvolt_per_K": {"300 K": -100}}, "gap_of_these_bands_eV": 0.96}, "structure": {"cell": {"a": 6.204}, "sites": [["Rh", "4a", 0.2608, 0.2608, 0.2608], ["As", "4a", 0.8721, 0.8721, 0.8721], ["Te", "4a", 0.6281, 0.6281, 0.6281]], "relaxed_in": "r²SCAN", "starting_structure": "a calculated one from the Alexandria database"}, "ground_state": {"method": "r²SCAN", "program": "dft", "energy_above_hull_meV_per_atom": 8, "magnetic_order": "none"}, "notes_on_the_results": {"notes": ["The bands are r²SCAN's, corrected by a fit to HSE06's own levels at 34 k-points. Near the edges the fit misses a point that is left out of it by about 7 meV, on average.", "The bands have a gap of 0.96 eV, against a gap of 0.67 eV in r²SCAN with spin–orbit coupling.", "Within 0.3 eV of their bottom, the conduction bands have minima at a point near k = (0.12, 0, 0.08) (one valley, in one spin–orbit branch), at Γ (one valley, shared by 3 bands of one spin, 0.02 eV higher), at R (one valley, shared by 3 bands, 0.07 eV higher), at Γ (one valley, 0.09 eV higher) and further off at other points. Here k is in the reciprocal axes of the conventional cell. Valleys with a barrier of under 15 meV between them count as one. Where the coupling parts the spins, a valley that is named for a point may lie beside it.", "The undoped crystal's own electrons and holes change the coefficient by 10 μV/K or more up to 10¹⁹ per cm³ at 900 K, and the second set's often at heavier doping and lower temperature too. Those values hang on the gap, and on giving electrons and holes the same relaxation time.", "The undoped values hang on the gap, and the coefficient above all on the assumption that electrons and holes have the same relaxation time. At 600 K they hold only for a perfect crystal, since a real one's defects can outnumber so few carriers. At 300 K the gap is too wide for the sums to give them.", "The highest power factor is sought among the dopings of 10¹⁷ to 10²¹ per cm³ that give the coefficient the carriers' own sign, and leave the Fermi level within 0.5 eV of the gap. At 300, 600 and 900 K it is still rising at one of those limits. At 300 K its coefficient is under 100 μV/K in size, so the carriers' own conduction of heat would leave a poor thermoelectric.", "The remaining notes are on the crystal's structure and ground state.", "The crystal lies 8 meV per atom above another structure of this formula, one built by analogy in space group Pbca.", "Without spin–orbit coupling, a narrow gap in r²SCAN of a compound of Sb, Te, Hg or Tl can be too wide as well as too narrow."]}, "run_times": {"this_property": ["r²SCAN+SOC single point with band energies, 9 runs (12 atoms, 5×5×5 k-mesh): from 9 s (bands at 2 k-points) to 83 s (bands at 73 k-points) on 16 vCPUs, summing to 4.8 min.", "Gaussian-process model of a hybrid's correction to the bands, 3 runs: 2 to 3 s each on 4 vCPUs (Intel Xeon), summing to 7 s.", "HSE06+SOC single point with band energies, 5 runs (12 atoms, 3×3×3 k-mesh, bands at 6 k-points, light settings): 79 s to 2.1 min each on 32 vCPUs, summing to 7.9 min.", "BoltzTraP2, band interpolation and Boltzmann transport (12 atoms, 18 bands, 264 irreducible k-points): 13 s on 4 vCPUs (Intel Xeon).", "BoltzTraP2, band interpolation and search for valleys (12 atoms, 18 bands, 264 irreducible k-points): 9 s on 4 vCPUs (Intel Xeon).", "Together these used 5.5 vCPU-hours."]}}